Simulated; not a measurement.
{"formula": "Sc4RhCu2Ga", "space_group": "R-3m", "property": "relaxed structure and formation energy", "method": {"name": "r²SCAN", "program": "dft", "known_error": "On alloys and other crystals with few anions or none in our tests, it missed measured formation enthalpies by 0.05 eV per atom and volumes by 1.5% on average. Its competing phases and elements may have used any of our builds. Put on one zero, their energies agreed within 0.13 meV per atom in nine of ten, but about one magnetic run in fifty ended in another state."}, "notes": ["A learned potential took the relaxation's first steps, and DFT finished it. No distortion of lower symmetry was looked for, except any that an order of spins or orbitals brings, so the crystal may be unstable against one.", "The hull is built from a list of measured and predicted phases of these elements, in the same method. Most of those were relaxed by a learned potential and then loosely by DFT, which in a few left the potential's cell as it was.", "In our tests the cohesive energies of 22 transition metals missed by 0.4 eV per atom on average, and a compound carries its elements' errors in proportion.", "The states at the Fermi level are averaged over about 0.1 eV.", "A label such as Sc1 counts that element's sites, in the structure's order.", "The formation energy is relative to hcp Sc (ferromagnetic in r²SCAN, unlike the real metal; the moments lower that metal by about 40 meV per Sc atom), fcc Rh, fcc Cu and α-Ga.", "Our list of phases has no other structure of this formula, so none was compared."], "structure": {"cell": {"a": 4.606, "c": 22.622}, "sites": [["Sc", "6c", 0, 0, 0.1212], ["Sc", "6c", 0, 0, 0.3721], ["Rh", "3a", 0, 0, 0], ["Cu", "6c", 0, 0, 0.247], ["Ga", "3b", 0, 0, 0.5]], "relaxed_in": "r²SCAN", "before_relaxation": {"source": "a calculated one from the Alexandria database", "space_group": "R-3m", "cell": {"a": 4.639, "c": 22.737}, "sites": [["Sc", "6c", 0, 0, 0.1212], ["Sc", "6c", 0, 0, 0.3721], ["Rh", "3a", 0, 0, 0], ["Cu", "6c", 0, 0, 0.2462], ["Ga", "3b", 0, 0, 0.5]]}}, "values": {"formation_energy_eV_per_atom": -0.586, "energy_above_hull_meV_per_atom": 0, "cohesive_energy_eV_per_atom": 4.61, "band_gap_eV": 0.0, "states_at_fermi_level_per_eV_per_atom": 0.59, "unenhanced_sommerfeld_coefficient_mJ_per_K2_per_mol_of_atoms": 1.4, "density_g_per_cm3": 5.75, "volume_Å3_per_atom": 17.32, "magnetic_order": "none", "dimensions_of_bonding": 3, "is_polar": false, "nearest_neighbours_Å": {"Sc–Rh": 2.74, "Sc–Cu": 2.77, "Sc–Ga": 2.85}, "neighbours": {"Sc1": "1 Rh at 2.74 Å, 4 Cu (3 at 2.77 and 1 at 2.85 Å), 3 Ga at 2.85 Å and 6 Sc (3 at 3.25 and 3 at 3.36 Å)", "Sc2": "3 Rh at 2.80 Å, 4 Cu (1 at 2.83 and 3 at 2.87 Å), 1 Ga at 2.89 Å and 6 Sc (3 at 3.19 and 3 at 3.25 Å)", "Rh": "8 Sc (2 at 2.74 and 6 at 2.80 Å) [cube]", "Cu": "8 Sc at 2.77 to 2.87 Å and 3 Ga at 3.22 Å", "Ga": "8 Sc (6 at 2.85 and 2 at 2.89 Å) and 6 Cu at 3.22 Å"}, "shortest_distances_of_other_pairs_Å": {"Rh–Cu": 3.3}, "lowest_mixture_of_other_formulas": [{"formula": "Sc2RhCu", "space_group": "Pmma", "share_of_atoms": 0.5, "formation_energy_eV_per_atom": -0.671, "structure_is_from": "Alexandria"}, {"formula": "Sc3Ga2", "space_group": "I4/mcm", "share_of_atoms": 0.208, "formation_energy_eV_per_atom": -0.643, "structure_is_from": "the Materials Project"}, {"formula": "ScCu", "space_group": "Pm-3m", "share_of_atoms": 0.167, "formation_energy_eV_per_atom": -0.27, "structure_is_from": "the Materials Project"}, {"formula": "ScCuGa", "space_group": "Imm2", "share_of_atoms": 0.125, "formation_energy_eV_per_atom": -0.561, "structure_is_from": "Alexandria"}], "energy_above_that_mixture_meV_per_atom": -1}, "notes_on_the_results": {"notes": ["No lower state came from starting with parallel spins."]}, "run_times": {"relaxation_and_ground_state": ["The learned potential PET-MAD, first guess at the structure, which DFT may not use (8 atoms): 10 s on 4 vCPUs (AMD EPYC).", "r²SCAN single point, 5 runs (8 atoms): from 9 s (256 k-points, light settings) to 21 s (864 k-points) on 4 vCPUs (AMD EPYC), summing to 71 s.", "r²SCAN relaxation (8 atoms, 256 k-points, 5 steps): 18 s on 4 vCPUs (AMD EPYC).", "r²SCAN single point with band energies (8 atoms, 392 k-points, bands at 154 k-points): 22 s on 4 vCPUs (AMD EPYC).", "Together these used 8.1 vCPU-minutes."]}}